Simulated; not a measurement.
{"formula": "C10H6ClNO2", "space_group": "P2_1/c", "property": "Bader charges", "method": {"name": "r²SCAN+rVV10, with Bader's analysis of the density", "program": "our DFT code", "known_error": "In our tests on over 100 crystals, our DFT code's and VASP's mean charges of an element differed by 0.01 e in the median, and by about 0.3 e at most, in perchlorates, where our DFT code's match a calculation with all the electrons."}, "notes": ["Sites are numbered by element in the order of the structure's list, and are given only where an element's atoms differ by 0.05 e or more.", "A Bader charge is not an oxidation state: in a salt it's usually smaller, and in an alloy it also counts how the atoms share the space.", "Our own script averages the atoms' charges, and gives any maximum of the density on a bond between two like atoms of a non-metal or metalloid to those atoms.", "The remaining notes are on the crystal's structure and ground state.", "In a crystal of molecules, the gap in r²SCAN+rVV10 was typically 35 to 45% narrower than by G₀W₀ in our tests."], "values": {"mean_charges_e": {"C": 0.21, "H": 0.1, "O": -0.96, "N": -0.56, "Cl": -0.24}, "charges_of_unlike_sites_e": {"C1": 0.01, "C2": -0.01, "C3": -0.02, "C4": 0.55, "C5": 0.03, "C6": 0.01, "C7": 0.04, "C8": 0.02, "C9": 0.43, "C10": 1.06, "H1": 0.1, "H2": 0.07, "H3": 0.09, "H4": 0.08, "H5": 0.16, "H6": 0.1, "O1": -0.77, "O2": -1.15}, "mean_basin_volumes_Å3": {"C": 9.8, "H": 6.0, "O": 16.0, "N": 14.2, "Cl": 30.6}}, "structure": {"cell": {"a": 3.796, "b": 9.1, "c": 24.842, "beta": 96.7}, "sites": [["C", "4e", 0.0144, 0.2005, 0.1297], ["C", "4e", 0.0353, 0.1567, 0.6097], ["C", "4e", 0.1094, 0.082, 0.0986], ["C", "4e", 0.1018, 0.6747, 0.3172], ["C", "4e", 0.1458, 0.1324, 0.5591], ["C", "4e", 0.219, 0.1054, 0.0481], ["C", "4e", 0.2322, 0.2481, 0.0285], ["C", "4e", 0.2562, 0.7248, 0.783], ["C", "4e", 0.3092, 0.6935, 0.2387], ["C", "4e", 0.4649, 0.7285, 0.1892], ["H", "4e", 0.0339, 0.5631, 0.8667], ["H", "4e", 0.0917, 0.5293, 0.6135], ["H", "4e", 0.1647, 0.0216, 0.5439], ["H", "4e", 0.2895, 0.0131, 0.0242], ["H", "4e", 0.3245, 0.6112, 0.7906], ["H", "4e", 0.5288, 0.6544, 0.6845], ["O", "4e", 0.197, 0.5543, 0.2448], ["O", "4e", 0.4764, 0.1359, 0.3439], ["N", "4e", 0.0637, 0.5437, 0.2942], ["Cl", "4e", 0.3511, 0.2232, 0.4639]], "relaxed_in": "r²SCAN+rVV10", "starting_structure": "a measured one from the Crystallography Open Database"}, "ground_state": {"method": "r²SCAN+rVV10", "program": "our DFT code", "energy_above_hull_meV_per_atom": 398, "magnetic_order": "none"}, "notes_on_the_results": {"notes": ["The remaining notes are on the crystal's structure and ground state.", "Its volume ends 8% smaller than in the measured structure from which it began. The calculation leaves out thermal and zero-point expansion."]}, "run_times": {"this_property": ["Our DFT code, r²SCAN+rVV10 single point with Bader charges (80 atoms, 48 k-points): 64 s on 16 vCPUs (Intel Xeon)."]}}